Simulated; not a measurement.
{"formula": "CuRhSe4", "space_group": "C2/m", "property": "Bader charges", "method": {"name": "r²SCAN, with Bader's analysis of the density", "program": "our DFT code", "known_error": "In our tests on over 100 crystals, our DFT code's and VASP's mean charges of an element differed by 0.01 e in the median, and by about 0.3 e at most, in perchlorates, where our DFT code's match a calculation with all the electrons."}, "notes": ["Sites are numbered by element in the order of the structure's list, and are given only where an element's atoms differ by 0.05 e or more.", "A Bader charge is not an oxidation state: in a salt it's usually smaller, and in an alloy it also counts how the atoms share the space.", "Our own script averages the atoms' charges, and gives any maximum of the density on a bond between two like atoms of a non-metal or metalloid to those atoms.", "Electrons between the atoms, as in an electride, count as an atom's unless the density has a maximum there.", "The remaining notes are on the crystal's structure and ground state.", "r²SCAN puts Cu's and Ag's filled d levels too high, so such a compound's gap is typically 0.6 to 1.1 eV too narrow, and can close."], "caution": "The crystal's structure or ground state is in some doubt; see the notes after the results.", "values": {"mean_charges_e": {"Cu": 0.44, "Rh": 0.31, "Se": -0.19}, "charges_of_unlike_sites_e": {"Se1": -0.28, "Se2": -0.1}, "mean_basin_volumes_Å3": {"Cu": 13.1, "Rh": 15.5, "Se": 22.4}}, "structure": {"cell": {"a": 11.587, "b": 3.704, "c": 6.598, "beta": 123.6}, "sites": [["Cu", "2a", 0, 0, 0], ["Rh", "2d", 0, 0.5, 0.5], ["Se", "4i", 0.1154, 0, 0.4221], ["Se", "4i", 0.3471, 0, 0.057]], "relaxed_in": "r²SCAN", "starting_structure": "a calculated one from the Alexandria database"}, "ground_state": {"method": "r²SCAN", "program": "our DFT code", "energy_above_hull_meV_per_atom": 90, "magnetic_order": "none"}, "notes_on_the_results": {"notes": ["The remaining notes are on the crystal's structure and ground state.", "Another structure of this formula, one from Alexandria in space group P2/m, lies 83 meV per atom below the crystal."]}, "run_times": {"this_property": ["Our DFT code, r²SCAN single point with Bader charges (6 atoms, 864 k-points): 23 s on 4 vCPUs (AMD EPYC)."]}}